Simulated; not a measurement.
{"formula": "LaGaO3", "space_group": "Pnma", "property": "how the gap and the moments change with volume and pressure", "method": {"name": "a calculation under pressure, starting from the crystal as relaxed in r²SCAN", "program": "our DFT code", "run_in": "r²SCAN", "as_run": ["Our DFT code calculated the response to pressure, in r²SCAN."], "in_general": "The crystal is held at 2% less and more volume, or 1% if its gap is narrow, with its shape and atoms relaxed, in the ground state's own method and magnetic order. The gap is that method's own, and not a hybrid's. No slope counts where the two sides differ widely, as when another band edge or spin state takes over. Our DFT code or VASP gives each cell's forces, stress, moments and levels. Our DFT code relaxes the atoms, and our own scripts do so for VASP, whose stress they correct for its cutoff. They also choose the cells and take differences."}, "notes": ["These calculations were built for searches that have targets. A number that is said to meet or count for no target, or not to be judged, is one that we don't rely on."], "caution": "Some of these results are doubtful; see the notes after them.", "structure": {"cell": {"a": 5.501, "b": 7.782, "c": 5.522}, "sites": [["La", "4c", 0.0203, 0.25, 0.4947], ["Ga", "4a", 0, 0, 0], ["O", "4c", -0.0086, 0.25, 0.9307], ["O", "8d", 0.2261, 0.5371, 0.7267]], "relaxed_in": "r²SCAN", "starting_structure": "a measured one from the Crystallography Open Database"}, "values": {"gap's_slope_with_the_logarithm_of_the_volume_in_eV": null, "gap's_slope_with_pressure_in_meV_per_GPa": null, "least_direct_gap's_slope_with_the_logarithm_of_the_volume_in_eV": null, "growth_of_the_moments_for_1%_more_volume_in_%": null, "bulk_modulus_under_hydrostatic_pressure_in_GPa": 178}, "notes_on_the_results": {"notes": ["Our DFT code calculated the response to pressure, in r²SCAN.", "Under pressure: with 2% less and more volume (steps of 0.02 in ln V), and the shape and atoms relaxed, the pressure changes by +3.73 and −3.40 GPa, which is a bulk modulus of 178 GPa. Each 1% of volume changes a by 0.39%, b by 0.38% and c by 0.23%.", "The r²SCAN gap changes by +168 meV when squeezed and by −207 meV when stretched. Those make no single slope. The squeezed side alone gives a dE/d ln V of −8.39 eV and the stretched side −10.35, and neither counts for a target.", "The least direct gap changes by +144 meV when squeezed and by −193 meV when stretched. Those make no single slope. The squeezed side alone gives a dE/d ln V of −7.18 eV and the stretched side −9.66, and neither counts for a target."]}, "run_times": {"this_calculation": ["Our DFT code, r²SCAN relaxation in a fixed cell, 6 runs (20 atoms, 150 k-points): from 12 s (1 step) to 82 s (5 steps) on 16 vCPUs, summing to 3.3 min.", "Our DFT code, r²SCAN single point with band energies, 2 runs (20 atoms, 36 k-points): 6 s (bands at 45 k-points) and 9 s (bands at 55 k-points) on 16 vCPUs.", "Our DFT code, r²SCAN single point with band energies (20 atoms, 36 k-points, bands at 41 k-points): 12 s on 4 vCPUs (AMD EPYC).", "Together these used 57 vCPU-minutes."]}}